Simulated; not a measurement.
{"formula": "La2ZnPtO6", "space_group": "C2/m", "property": "band gap", "method": {"name": "HSE06, without phonons or spin–orbit coupling, but for the values that name the coupling", "program": "dft", "known_error": "We have no test on such crystals, and in our tests on nine compounds of Pd, Pt or Ir without moments, none an oxide, fluoride or chloride, HSE06 missed the measured gap by 0.3 eV on average, either way."}, "notes": ["If this gap lies between the filled and the empty d levels of Pt, excitations within that shell can absorb light far below it.", "The change that spin–orbit coupling makes to the gap is from HSE06 made self-consistent with it.", "Coordinates of k are in the reciprocal axes of the conventional cell."], "values": {"band_gap_eV": 3.36, "gap_type": "direct", "valence_top_at": "zone-boundary point k = (1, 0, 0)", "conduction_bottom_at": "zone-boundary point k = (1, 0, 0)", "least_direct_gap_eV": 3.36, "band_gap_with_spin_orbit_eV": 3.4, "least_direct_gap_with_spin_orbit_eV": 3.4}, "structure": {"cell": {"a": 9.776, "b": 5.549, "c": 5.687, "beta": 125.5}, "sites": [["La", "4i", 0.2498, 0, 0.7387], ["Zn", "2a", 0, 0, 0], ["Pt", "2d", 0, 0.5, 0.5], ["O", "4i", 0.2539, 0, 0.1613], ["O", "8j", 0.0546, 0.2518, 0.307]], "relaxed_in": "r²SCAN", "starting_structure": "a calculated one from the Alexandria database"}, "ground_state": {"method": "r²SCAN", "program": "dft", "energy_above_hull_meV_per_atom": 12, "band_gap_eV": 2.11, "band_gap_with_spin_orbit_eV": 2.13, "magnetic_order": "none"}, "notes_on_the_results": {"notes": ["The remaining notes are on the crystal's structure and ground state.", "The crystal lies 12 meV per atom above another structure of this formula, one built by analogy with a form of Pr₂ZnPtO₆, in space group P2_1/c."]}, "run_times": {"this_property": ["HSE06 single point (10 atoms, 4×4×4 k-mesh): 7 s on 16 vCPUs (AMD EPYC).", "HSE06 single point with band energies (10 atoms, 3×3×3 k-mesh, bands at 1 k-point): 10 s on 16 vCPUs (Intel Xeon).", "HSE06+SOC single point with band energies (10 atoms, 3×3×3 k-mesh, bands at 1 k-point): 72 s on 16 vCPUs (Intel Xeon).", "Together these used 24 vCPU-minutes."]}}